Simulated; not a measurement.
{"formula": "VFeCoBe", "space_group": "F-43m", "property": "band gap", "method": {"name": "HSE06, without phonons or spin–orbit coupling, but for the values that name the coupling", "program": "dft", "known_error": "In our tests on eight compounds of Cr, Fe, Co or Ni without moments, HSE06's gap was always wider than the measured one, by 0.5 to 2.3 eV, about as much as it lay above plain r²SCAN's."}, "notes": ["The change that spin–orbit coupling makes to the gap is from HSE06 made self-consistent with it.", "The remaining notes are on the crystal's structure and ground state.", "r²SCAN puts the magnetic metals Cr, Fe and Co too low in energy beside many of their compounds, so one that has been made can seem unstable, most of all where that element is among its competing phases."], "structure": {"cell": {"a": 5.436}, "sites": [["V", "4a", 0, 0, 0], ["Fe", "4c", 0.25, 0.25, 0.25], ["Co", "4d", 0.75, 0.75, 0.75], ["Be", "4b", 0.5, 0.5, 0.5]], "relaxed_in": "r²SCAN", "starting_structure": "a calculated one from the Alexandria database"}, "values": {"band_gap_eV": 1.21, "gap_type": "direct", "valence_top_at": "X", "conduction_bottom_at": "X", "least_direct_gap_eV": 1.21, "band_gap_with_spin_orbit_eV": 1.16, "gap_type_with_spin_orbit": "indirect", "valence_top_with_spin_orbit_at": "Γ", "least_direct_gap_with_spin_orbit_eV": 1.2}, "ground_state": {"method": "r²SCAN", "program": "dft", "energy_above_hull_meV_per_atom": 41, "band_gap_eV": 0.22, "magnetic_order": "none"}, "run_times": {"this_property": ["HSE06 single point with band energies (4 atoms, 7×7×7 k-mesh, bands at 3 k-points): 12 s on 16 vCPUs (Intel Xeon).", "r²SCAN+SOC single point with band energies (4 atoms, 7×7×7 k-mesh, with a search for the band edges over many further k-points): 7 s on 4 vCPUs (Intel Xeon).", "HSE06+SOC single point with band energies (4 atoms, 7×7×7 k-mesh, bands at 2 k-points): 72 s on 16 vCPUs (Intel Xeon).", "Together these used 23 vCPU-minutes."]}}